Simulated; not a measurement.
{"capacitor": "A film of tetragonal (P4mm) PbTiO₃ (001), 17 cation planes thick, ending in TiO₂, at the polar bulk's lattice, between Ni-ended NiAl(001) electrodes", "model": "It's a periodic stack at 0 K, which starts as one domain with abrupt, coherent interfaces, though the search may move their outermost anions. One slab of the electrode joins the film's top to the next image's bottom, which shorts the capacitor. The cell's area is 15.0 Å², each plane has 1 of the film's cations, and the electrodes are strained onto it. All but three planes at each face of the film move sideways as one, so in its middle the octahedra can't tilt, nor the film polarise in its plane. Each electrode is centred on the fourfold axis of a simple perovskite's cell, and the stack is held to whatever symmetry it has.", "method": "Plane-wave PAW DFT in VASP 6.6.1 at 520 eV, with 6 irreducible k-points, Gaussian smearing of 0.15 eV and no spin. For each face the learned potential PET-MAD proposed structures, from the registries that keep a simple perovskite's fourfold axis, at one orientation of the electrode. The whole stack's atoms and its third cell vector were then relaxed in r²SCAN+rVV10, with PET-MAD proposing the steps. Every other method is a single point on that structure. A barrier is the distance from the Fermi level to the film's band edge, extrapolated to its outermost cations along the straight line of the electrostatic potential at its middle's atoms, whose slope is the field. In a polar (001) fluorite that line is fitted with a tail from each face, which falls to 31% a plane, so its field is the one that the middle would have without the faces' distortions. r²SCAN+rVV10's edges are those of a crystal that repeats the film's middle, on a Γ-centred mesh and without spin–orbit coupling. Each other method's edges are those, moved by its difference from r²SCAN+rVV10 in the bulk. r²SCAN+rVV10, PBEsol, LDA and RPBE, whose gaps are too small, are each self-consistent in the whole stack. The values with HSE06's edges keep r²SCAN+rVV10's potential and Fermi level in the stack. HSE06's shift of the bulk's edges is calculated with the PAW file Pb_d, and everything else with Pb_d_GW. The polarisation is the Berry phase of the crystal that repeats the middle, and the displacement field adds the electrons' response to the film's field, by PBEsol's optical permittivity. A layer's offset is null where it lacks a fifth or more of the bulk's anions. A contact is a pair within 1.2 times the sum of its covalent radii, and isn't a bond where anions lie between two metals.", "known_errors": "These ideal interfaces miss our marks against measured ones, which are rough, oxidised and full of defects. Our 52 barriers with HSE06's edges are a mean of 0.6 eV (28%) off, counting three that we couldn't calculate as wholly wrong, and their changes between electrodes 0.47 eV (94%), with 71% of signs right. In GaN the Fermi level always came out too near the valence band, by up to 1.2 eV. In our own tests, HSE06 in the whole stack differed from its edges alone by a mean of 0.15 eV, and by up to 0.7 (25%). An electrode twice as thick moved two stacks' barriers by up to 0.07 eV (3%), and Quantum ESPRESSO matched VASP's PBEsol barriers to a mean of 0.01 eV (under 1%). The barriers' changes on switching also miss our mark. Eight are a mean of 0.7 eV (130%) from measured ones, which is worse than guessing no change. SrRuO₃'s screening length on BaTiO₃ is 2.1 and 3.4 times two measured ones. An electrode twice as thick moved two stacks' changes by 0.05 eV (14 and 10%). Faces of nearly the same energy can have very different barriers, and the search can miss a lower one. Between HfO₂, Hf₀.₅Zr₀.₅O₂ and ZrO₂ on one electrode, beyond the usual shift between those films, 30% of the barriers differed by over 0.25 eV (14% of their mean), and the worst by 2.5 eV, which can reverse the change on switching. So such a difference may come from the face that was found, and not from the film or electrode.", "numerical_checks": "The relaxation took 22 DFT points, and left a largest force of 0.006 eV/Å. A single point with spin kept some moments, but changed the energy by under 0.005 eV a cell, which is too little to tell whether the stack is magnetic. A finer k-mesh moves PBEsol's barriers by up to 0.062 eV (3.7% of its gap), and the voltage across the film from -0.895 to -0.898 V (by 0%).", "doubts": ["Some of these results are doubtful; see the notes after them."], "the_film's_bulk": {"lattice": "stress-free", "atoms_in_its_cell": 5, "that_cell's_r²SCAN+rVV10_edges_A": [3.879, 3.879, 4.179], "angles_deg": [90.0, 90.0, 90.0], "gaps_eV": {"r²SCAN+rVV10": 2.04, "PBEsol": 1.7, "LDA": 1.64, "RPBE": 1.78, "TASK": 2.55, "HSE06": 2.94}, "the_polar_phase's_r²SCAN+rVV10_polarisation_across_the_film_uC_per_cm2": 91.8, "its_PBEsol_optical_permittivity": 6.77}, "the_electrodes": {"crystal": "CsCl-type NiAl", "face": "Ni-ended NiAl(001)", "r²SCAN+rVV10_bulk_a_b_c_A": [2.857, 2.857, 2.857], "principal_strains_to_fit_the_film_percent": [-4.0, -4.0], "atomic_planes": 7, "atoms_in_its_first_plane": {"Ni": 2}}, "on_switching": {"about": "The downward state is the upward one inverted. Each electrode keeps one registry in both polarities, but its bonding can change. The effective screening length is ε₀ times the barrier's change over the displacement field's, and is negative where that bonding outweighs the imperfect screening.", "either_electrode": {"electron_barrier_with_the_polarisation_pointing_away_less_towards_it_eV": {"the_methods_agree_in_sign": "yes", "PBEsol_on_a_finer_k-mesh": 0.9}}}, "polarised_upwards": {"outcome": "It stays polar, with 76% of the bulk's polarisation across its middle.", "between_the_outermost_cation_planes_A": 32.37, "barriers_at_the_bottom_and_top_eV": {"HSE06's edges on r²SCAN+rVV10's line-up": {"for_electrons": [1.16], "for_holes": [1.71]}, "r²SCAN+rVV10": {"for_electrons": [0.64, -0.41], "for_holes": [1.33, 2.38]}, "PBEsol": {"for_electrons": [0.5, -0.39], "for_holes": [1.13, 2.02]}, "LDA": {"for_electrons": [0.47, -0.39], "for_holes": [1.1, 1.96]}, "RPBE": {"for_electrons": [0.53, -0.39], "for_holes": [1.18, 2.1]}, "PBEsol_on_a_finer_k-mesh": {"for_electrons": [0.56, -0.34], "for_holes": [1.06, 1.96]}}, "r²SCAN+rVV10_in_the_middle": {"upward_polarisation_of_its_structure_at_no_field_uC_per_cm2": 70.1, "upward_displacement_field_uC_per_cm2": 68.2, "strain_across_the_film_percent": -2.6}, "r²SCAN+rVV10_cation_planes_from_the_bottom": {"height_A": [0.0, 2.09, 4.05, 6.18, 8.12, 10.25, 12.19, 14.32, 16.26, 18.39, 20.33, 22.46, 24.39, 26.51, 28.42, 30.53, 32.37], "cations'_offset_above_their_layer's_anions_A": [0.28, 0.29, 0.26, 0.32, 0.26, 0.32, 0.26, 0.32, 0.26, 0.32, 0.25, 0.32, 0.25, 0.3, 0.22, 0.27, 0.15], "that_offset_in_the_bulk_A": [0.34, 0.47, 0.34, 0.47, 0.34, 0.47, 0.34, 0.47, 0.34, 0.47, 0.34, 0.47, 0.34, 0.47, 0.34, 0.47, 0.34], "states_at_the_Fermi_level_per_eV_and_cation": [0.025, 0.0011, 0.0011, 6.4e-05, 3.4e-05, 1.1e-05, 4.1e-05, 7.8e-05, 0.0027, 0.00064, 0.065, 0.0024, 0.29, 0.0048, 0.52, 0.012, 0.29], "cations'_mean_Bader_charge_e": [2.22, 1.44, 2.31, 1.43, 2.31, 1.43, 2.31, 1.43, 2.31, 1.43, 2.31, 1.43, 2.3, 1.43, 2.29, 1.43, 2.02]}, "r²SCAN+rVV10_interfaces": {"bottom": {"outermost_cations_to_the_electrode's_first_plane_A": 2.16, "that_plane's_buckling_A": 0.0, "outermost_non-metals'_heights_beyond_those_cations_A": {"O": [0.28, 0.28]}, "contacts_from_the_film_to_the_electrode": [{"pair": "O–Ni", "per_nm2": 13.3, "shortest_and_mean_A": [1.89, 1.89]}, {"pair": "Ti–Ni", "per_nm2": 26.6, "shortest_and_mean_A": [2.9, 2.9]}], "Bader_charge_of_the_electrode's_nearer_half_e_per_nm2": 2.39, "outermost_non-metals'_mean_Bader_charges_e": {"O": -1.19}, "search": "Of 4 structures relaxed on PET-MAD, no other was distinct and low enough to try in DFT."}, "top": {"outermost_cations_to_the_electrode's_first_plane_A": 1.78, "that_plane's_buckling_A": 0.0, "outermost_non-metals'_heights_beyond_those_cations_A": {"O": [-0.15, -0.15]}, "contacts_from_the_film_to_the_electrode": [{"pair": "O–Ni", "per_nm2": 13.3, "shortest_and_mean_A": [1.94, 1.94]}, {"pair": "Ti–Ni", "per_nm2": 26.6, "shortest_and_mean_A": [2.63, 2.63]}, {"pair": "Ti–Al", "per_nm2": 6.6, "shortest_and_mean_A": [3.2, 3.2]}], "Bader_charge_of_the_electrode's_nearer_half_e_per_nm2": 0.35, "outermost_non-metals'_mean_Bader_charges_e": {"O": -1.22}, "search": "Of 4 structures relaxed on PET-MAD, no other was distinct and low enough to try in DFT."}}, "r²SCAN+rVV10_structure": {"formula": "Ti9O26Pb8Ni8Al6", "cell_A": [[3.879, 0.0, 0.0], [0.0, 3.879, 0.0], [0.0, 0.0, 45.203]], "atoms_x_y_z_A": "Ni 0.00 1.94 -5.05; Ni 1.94 0.00 -5.05; Al 1.94 1.94 -3.58; Al 0.00 0.00 -3.58; Ni 0.00 1.94 -2.16; Ni 1.94 0.00 -2.16; O 1.94 0.00 -0.28; O 0.00 1.94 -0.28; Ti 1.94 1.94 0.00; O 1.94 1.94 1.80; Pb 0.00 0.00 2.09; O 1.94 0.00 3.79; O 0.00 1.94 3.79; Ti 1.94 1.94 4.05; O 1.94 1.94 5.86; Pb 0.00 0.00 6.18; O 1.94 0.00 7.86; O 0.00 1.94 7.86; Ti 1.94 1.94 8.12; O 1.94 1.94 9.93; Pb 0.00 0.00 10.25; O 1.94 0.00 11.93; O 0.00 1.94 11.93; Ti 1.94 1.94 12.19; O 1.94 1.94 14.00; Pb 0.00 0.00 14.32; O 1.94 0.00 16.00; O 0.00 1.94 16.00; Ti 1.94 1.94 16.26; O 1.94 1.94 18.07; Pb 0.00 0.00 18.39; O 1.94 0.00 20.07; O 0.00 1.94 20.07; Ti 1.94 1.94 20.33; O 1.94 1.94 22.14; Pb 0.00 0.00 22.46; O 1.94 0.00 24.14; O 0.00 1.94 24.14; Ti 1.94 1.94 24.39; O 1.94 1.94 26.21; Pb 0.00 0.00 26.51; O 1.94 0.00 28.20; O 0.00 1.94 28.20; Ti 1.94 1.94 28.42; O 1.94 1.94 30.26; Pb 0.00 0.00 30.53; O 1.94 0.00 32.22; O 0.00 1.94 32.22; Ti 1.94 1.94 32.37; Ni 0.00 1.94 34.15; Ni 1.94 0.00 34.15; Al 1.94 1.94 35.57; Al 0.00 0.00 35.57; Ni 0.00 1.94 37.07; Ni 1.94 0.00 37.07; Al 1.94 1.94 38.61; Al 0.00 0.00 38.61"}}, "notes_on_the_results": {"doubts": ["In this stack, in r²SCAN+rVV10 a band edge at a face is past the Fermi level, so carriers have spilled into the film. "]}, "run_times": ["r²SCAN+rVV10 relaxation of the film's bulk crystal in VASP (5 atoms): 538 s on 32 vCPUs (AMD EPYC).", "r²SCAN+rVV10, PBEsol, LDA, RPBE, TASK band edges of the film's bulk crystal in VASP (5 atoms): 48 s on 32 vCPUs (AMD EPYC).", "r²SCAN+rVV10, HSE06 band edges of the film's bulk crystal in VASP (5 atoms): 689 s on 32 vCPUs (AMD EPYC).", "r²SCAN+rVV10 Berry phases and PBEsol optical permittivity of the film's bulk crystal in VASP (5 atoms): 880 s on 32 vCPUs (AMD EPYC).", "r²SCAN+rVV10 relaxation of an electrode's bulk crystal in VASP (2 atoms): 205 s on 16 vCPUs (AMD EPYC).", "search for an interface's structure with the learned potential PET-MAD, 2 runs (32 atoms): 22 to 31 s each on 8 vCPUs (AMD EPYC).", "first relaxation of a capacitor with the learned potential PET-MAD (57 atoms): 13 s on 8 vCPUs (AMD EPYC).", "r²SCAN+rVV10 relaxation of a capacitor in VASP, with steps from PET-MAD, 3 runs (57 atoms): 1,032 to 1,901 s each on 32 vCPUs (Intel Xeon).", "r²SCAN+rVV10 single point of a capacitor in VASP, with Bader charges by critic2, 3 runs (57 atoms): 306 to 362 s each on 32 vCPUs (AMD EPYC, Intel Xeon).", "PBEsol, LDA, RPBE single points of a capacitor in VASP (57 atoms): 400 s on 32 vCPUs (AMD EPYC).", "PBEsol single point of a capacitor in VASP (57 atoms): 366 s on 32 vCPUs (AMD EPYC).", "r²SCAN+rVV10 single point of a capacitor with spin in VASP (57 atoms): 1,294 s on 32 vCPUs (Intel Xeon).", "single points of a capacitor in VASP, with no result: 509 s on 32 vCPUs (Intel Xeon).", "r²SCAN+rVV10 band edges and Berry phase of a crystal that repeats the film's middle in VASP (5 atoms): 142 s on 32 vCPUs (AMD EPYC)."]}